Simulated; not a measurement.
{"formula": "(C6H10N2)(ClO4)2", "space_group": "P-1", "property": "electric field gradients and quadrupole couplings", "method": {"name": "r²SCAN+rVV10", "program": "dft", "known_error": "In our tests on 74 crystals, 83 quadrupole couplings of various elements lay typically 10% from the measured ones, and within 25% four times in five, though small ones can be far off."}, "notes": ["The gradients are for atoms at rest. Vzz is the tensor's principal value of largest size. A coupling is the size of eQVzz/h, for the isotope's tabulated quadrupole moment Q (Stone, IAEA, INDC(NDS)-0833, 2021). A site's number counts its element's sites in the structure's order.", "Our tests had no ²H, and no ¹⁴N in a molecule. Where water or a CH₃, NH₃ or NH₄ group turns, a measured coupling is an average, and can be far smaller.", "The remaining notes are on the crystal's structure and ground state.", "In a crystal of molecules, the gap in r²SCAN+rVV10 was typically 35 to 45% narrower than by G₀W₀ in our tests."], "structure": {"cell": {"a": 5.017, "b": 7.108, "c": 8.581, "alpha": 104.02, "beta": 102.3, "gamma": 108.97}, "sites": [["C", "2i", 0.1113, 0.2081, 0.1091], ["C", "2i", 0.14, 0.8655, 0.0309], ["C", "2i", 0.2463, 0.0725, 0.1377], ["H", "2i", 0.1993, 0.3695, 0.1942], ["H", "2i", 0.2467, 0.7613, 0.0567], ["H", "2i", 0.3279, 0.7183, 0.7168], ["H", "2i", 0.4138, 0.9606, 0.6991], ["H", "2i", 0.4511, 0.2036, 0.3953], ["O", "2i", 0.1579, 0.8608, 0.4081], ["O", "2i", 0.1644, 0.4835, 0.7783], ["O", "2i", 0.2506, 0.3427, 0.5244], ["O", "2i", 0.3329, 0.2074, 0.7499], ["N", "2i", 0.5064, 0.153, 0.2881], ["Cl", "2i", 0.1466, 0.291, 0.6607]], "relaxed_in": "r²SCAN+rVV10", "starting_structure": "a measured one from the Crystallography Open Database"}, "values": {"sites": {"C1": {"Vzz_1e21_V_per_m2": 2.86, "asymmetry": 0.15}, "C2": {"Vzz_1e21_V_per_m2": 2.92, "asymmetry": 0.22}, "C3": {"Vzz_1e21_V_per_m2": -3.23, "asymmetry": 0.58}, "H1": {"Vzz_1e21_V_per_m2": 2.83, "asymmetry": 0.07, "isotope": "2H", "quadrupole_coupling_size_MHz": 0.195, "highest_NQR_line_MHz": 0.15}, "H2": {"Vzz_1e21_V_per_m2": 2.79, "asymmetry": 0.07, "isotope": "2H", "quadrupole_coupling_size_MHz": 0.193, "highest_NQR_line_MHz": 0.148}, "H3": {"Vzz_1e21_V_per_m2": 2.74, "asymmetry": 0.02, "isotope": "2H", "quadrupole_coupling_size_MHz": 0.189, "highest_NQR_line_MHz": 0.143}, "H4": {"Vzz_1e21_V_per_m2": 2.84, "asymmetry": 0.04, "isotope": "2H", "quadrupole_coupling_size_MHz": 0.196, "highest_NQR_line_MHz": 0.149}, "H5": {"Vzz_1e21_V_per_m2": 2.84, "asymmetry": 0.03, "isotope": "2H", "quadrupole_coupling_size_MHz": 0.196, "highest_NQR_line_MHz": 0.149}, "O1": {"Vzz_1e21_V_per_m2": 19.5, "asymmetry": 0.01, "isotope": "17O", "quadrupole_coupling_size_MHz": 12.0, "highest_NQR_line_MHz": 3.61}, "O2": {"Vzz_1e21_V_per_m2": 19.7, "asymmetry": 0.06, "isotope": "17O", "quadrupole_coupling_size_MHz": 12.2, "highest_NQR_line_MHz": 3.65}, "O3": {"Vzz_1e21_V_per_m2": 19.7, "asymmetry": 0.04, "isotope": "17O", "quadrupole_coupling_size_MHz": 12.2, "highest_NQR_line_MHz": 3.66}, "O4": {"Vzz_1e21_V_per_m2": 19.7, "asymmetry": 0.02, "isotope": "17O", "quadrupole_coupling_size_MHz": 12.2, "highest_NQR_line_MHz": 3.65}, "N": {"Vzz_1e21_V_per_m2": 2.25, "asymmetry": 0.15, "isotope": "14N", "quadrupole_coupling_size_MHz": 1.11, "highest_NQR_line_MHz": 0.877}, "Cl": {"Vzz_1e21_V_per_m2": 0.35, "asymmetry": 0.46, "Vzz_axis": "at 45° to its shortest bond (to O)", "isotope": "35Cl", "quadrupole_coupling_size_MHz": 0.697, "highest_NQR_line_MHz": 0.361}}}, "ground_state": {"method": "r²SCAN+rVV10", "program": "dft", "energy_above_hull_meV_per_atom": 717, "magnetic_order": "none"}, "notes_on_the_results": {"notes": ["By Löwdin's projections, Cl's p orbital along the axis of Vzz holds 1.00 electrons, and the two across it 1.01 each on average. These counts move charge from anions to cations, so they compare only between sites with like neighbours, and to about 0.03 electron. In our tests an imbalance of under 0.2 electron followed the gradient poorly."]}, "run_times": {"this_property": ["r²SCAN+rVV10 single point with electric field gradients (28 atoms, 160 k-points): 14 s on 16 vCPUs (AMD EPYC).", "r²SCAN+rVV10 single point (28 atoms, 160 k-points): 17 s on 16 vCPUs (AMD EPYC).", "Together these used 8.3 vCPU-minutes."]}}